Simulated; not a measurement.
{"formula": "RbPu2SbS8", "space_group": "Cm", "property": "relaxed structure and formation energy", "method": {"name": "r²SCAN+rVV10", "program": "dft", "known_error": "On compounds of Pa to Cm in our tests, with or without rVV10, it missed over 50 measured formation enthalpies by 0.07 to 0.08 eV per atom and 147 volumes by 2.2% on average."}, "notes": ["A learned potential took the relaxation's first steps, and DFT finished it. No distortion of lower symmetry was looked for, except any that an order of spins or orbitals brings, so the crystal may be unstable against one.", "The values with spin–orbit coupling rest on a further run, with no atom moved and the spins started along c. All the others leave it out. With Pa to Cm we haven't tested the coupling's effect on the formation energy against measurement, and it can differ much between functionals and between programs.", "The hull is built from a list of measured and predicted phases of these elements, in the same method. Most of those were relaxed by a learned potential and then loosely by DFT, which in a few left the potential's cell as it was.", "In our tests the cohesive energies of Th to Cm missed by up to 1 eV per atom.", "The density takes Pu's mass number as 244.", "A label such as S1 counts that element's sites, in the structure's order.", "Our list of phases has no other structure of this formula, so none was compared.", "A partly filled 5f shell has several states in r²SCAN, and a calculation can end in one that is up to 0.1 eV per atom above the lowest, with another gap and another ranking of the magnetic orders.", "The moments on plutonium are the spins alone, without the orbital moment, which opposes the spin and is usually as large or larger. The real moments on plutonium, and their order, may be quite different, or they may vanish. With five 5f electrons plutonium's real moment is about 1 μB at most, and with six it is zero, so a larger spin here doesn't mean a larger real moment.", "Plutonium has no stable isotope, so this crystal is radioactive.", "r²SCAN+rVV10 can choose the wrong magnetic order, or give one to a crystal that really has none."], "caution": "Some of these results are doubtful; see the notes after them.", "structure": {"cell": {"a": 7.946, "b": 11.151, "c": 7.124, "beta": 106.4}, "sites": [["Rb", "2a", 0, 0, 0], ["Pu", "4b", 0.1292, 0.2489, 0.533], ["Sb", "2a", 0.4553, 0, 0.8377], ["S", "2a", 0.1584, 0, 0.6098], ["S", "2a", 0.6412, 0, 0.6177], ["S", "4b", 0.3096, 0.3519, 0.2931], ["S", "4b", 0.3224, 0.1679, 0.2836], ["S", "4b", 0.446, 0.2378, 0.8013]], "relaxed_in": "r²SCAN+rVV10", "before_relaxation": {"source": "a guess, made by putting other elements into another crystal's structure, and relaxing or resizing it with learned potentials", "space_group": "Cm", "cell": {"a": 7.967, "b": 11.131, "c": 7.569, "beta": 105.36}, "sites": [["Rb", "2a", 0, 0, 0], ["Pu", "4b", 0.1326, 0.25, 0.5348], ["Sb", "2a", 0.4541, 0, 0.8178], ["S", "2a", 0.159, 0, 0.6094], ["S", "2a", 0.6437, 0, 0.6102], ["S", "4b", 0.3229, 0.3502, 0.3062], ["S", "4b", 0.3241, 0.1666, 0.2979], ["S", "4b", 0.4462, 0.2393, 0.7867]]}}, "values": {"formation_energy_eV_per_atom": -1.244, "energy_above_hull_meV_per_atom": 0, "cohesive_energy_eV_per_atom": 4.21, "band_gap_eV": 0.46, "gap_is_direct": false, "least_direct_gap_eV": 0.48, "density_g_per_cm3": 5.22, "volume_Å3_per_atom": 25.23, "magnetic_order": "ferromagnetic", "kind_of_order_is_decided_in_this_method": false, "net_moment_μB_per_formula_unit": 8.0, "formation_energy_with_spin_orbit_eV_per_atom": -1.252, "band_gap_with_spin_orbit_eV": 0.45, "dimensions_of_bonding": 3, "is_polar": true, "nearest_neighbours_Å": {"S–S": 2.06, "Sb–S": 2.44, "Pu–S": 2.7, "Rb–S": 3.22}, "neighbours": {"Rb": "8 S at 3.22 to 3.36 Å", "Pu": "8 S at 2.70 to 2.86 Å", "Sb": "4 S (1 at 2.44, 1 at 2.46 and 2 at 2.66 Å) [SbS₄, all to one side, with angles of 87, 103 and 169°]", "S1, S2 and S5": "1 Sb at 2.44 to 2.66 Å, 2 Pu at 2.70 to 2.86 Å and 1 Rb at 3.22 to 3.36 Å", "S3 and S4": "1 S at 2.06 Å, 2 Pu at 2.74 to 2.86 Å and 1 Rb at 3.34 to 3.35 Å"}, "shortest_distances_of_other_pairs_Å": {"Pu–Pu": 3.97, "Pu–Sb": 3.99}, "lowest_mixture_of_other_formulas": [{"formula": "RbPu2S6", "space_group": "Immm", "share_of_atoms": 0.75, "formation_energy_eV_per_atom": -1.566, "structure_is_by_analogy": true}, {"formula": "Sb2S3", "space_group": "Pnma", "share_of_atoms": 0.208, "formation_energy_eV_per_atom": -0.319, "structure_is_from": "the Materials Project"}, {"formula": "S", "share_of_atoms": 0.042}], "energy_above_that_mixture_meV_per_atom": -2}, "notes_on_the_results": {"notes": ["Through its 8 S, Pu shares faces with 2 Pu, edges with 2 Sb, and corners with 2 Pu. Through its 4 S, Sb shares edges with 4 Pu. That count leaves out Rb.", "The formation energy is relative to bcc Rb, distorted δ-Pu (not its usual form, antiferromagnetic in r²SCAN+rVV10, unlike the real metal), rhombohedral Sb and orthorhombic S₈.", "The magnetic order is undecided, since the lowest states are too close to rank with confidence.", "The band gap is indirect, from Γ to the zone-boundary point k = (0, 1, 0.5). Both edges of the gap belong to the majority spin. The least direct gap within one spin lies at Γ. r²SCAN puts the filled 5f levels of plutonium too high and the empty ones too low, so the real gap may be much wider than r²SCAN's. Here k is in the reciprocal axes of the conventional cell.", "Spin–orbit coupling changes the gap by at most a third, and on average narrows the direct gaps by under a third of the least one, so the bands are taken not to be inverted by it."]}, "run_times": {"relaxation_and_ground_state": ["The learned potential PET-OMat, first guess at the structure, which DFT may not use (12 atoms): 11 s on 4 vCPUs (AMD EPYC).", "r²SCAN+rVV10 single point, 4 runs (12 atoms, spin-polarised): from 2.7 min (42 k-points, light settings) to 7.7 min (30 k-points) on 4 vCPUs (Intel Xeon), summing to 16 min.", "r²SCAN+rVV10 single point, 12 runs (spin-polarised): from 12 s (12 atoms, 45 k-points, light settings) to 4.4 min (48 atoms, 12 k-points, light settings) on 16 vCPUs, summing to 22 min.", "r²SCAN+rVV10 relaxation, 2 runs (12 atoms, spin-polarised): 4.0 min (64 k-points, 2 steps) and 4.5 min (63 k-points, 11 steps) on 16 vCPUs.", "r²SCAN+rVV10 single point with band energies, 3 runs (12 atoms, spin-polarised): from 39 s (45 k-points, bands at 16 k-points) to 2.4 min (128 k-points, bands at 34 k-points) on 16 vCPUs, summing to 4.5 min.", "r²SCAN+rVV10+SOC single point with band energies, 2 runs (12 atoms, 45 k-points): 6.2 min (bands at 16 k-points) and 24 min (with a search for the band edges over many further k-points) on 16 vCPUs (Intel Xeon).", "Together these used 18 vCPU-hours."]}}